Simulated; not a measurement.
{"formula": "Li4YSbO6", "space_group": "C2", "property": "refractive index and optical absorption", "method": {"name": "r²SCAN by independent particles, moved to HSE06's gap, without excitons, local fields, phonons or spin–orbit coupling", "program": "dft", "known_error": "In our tests on 54 crystals with direct gaps over 1.2 eV, it missed the refractive index measured below the gap by 3% on average, while Abbe numbers were about a quarter too high, and absorption near the edge was often only half the measured."}, "notes": ["If p, d or f levels of Sb form a band edge, spin–orbit coupling mixes them, which can brighten a weak or forbidden transition, though not one that parity forbids, and can shrink the spread between polarisations.", "The remaining notes are on the crystal's structure and ground state.", "The gap in r²SCAN is typically 20 to 30% too narrow, by our tests."], "values": {"refractive_index_at_long_wavelengths": 1.8, "electronic_permittivity": 3.23, "refractive_index_at_589_nm": 1.82, "refractive_index_at_589_nm_by_polarisation": {"nearly perpendicular to the ab plane": 1.79, "at 4° from a": 1.83, "along b": 1.84}, "birefringence_at_long_wavelengths": 0.042, "birefringence_at_589_nm": 0.044, "abbe_number": 46, "onset_of_direct_absorption_at_1_per_μm_eV": 5.44, "onset_above_band_gap_eV": 0.27, "onset_of_direct_absorption_at_10_per_μm_eV": 5.98, "direct_absorption_at_589_nm_per_μm": 0, "efficiency_of_an_ideal_solar_cell_0.5_μm_thick_by_direct_absorption_percent": 0.0}, "structure": {"cell": {"a": 5.394, "b": 9.614, "c": 5.199, "beta": 107.83}, "sites": [["Li", "2a", 0, 0, 0], ["Li", "2a", 0, 0.2812, 0], ["Li", "2a", 0, 0.6787, 0], ["Li", "2b", 0, 0.8153, 0.5], ["Y", "2b", 0, 0.4788, 0.5], ["Sb", "2b", 0, 0.1477, 0.5], ["O", "4c", 0.2158, 0, 0.734], ["O", "4c", 0.2202, 0.2964, 0.734], ["O", "4c", 0.2335, 0.1485, 0.2665]], "relaxed_in": "r²SCAN", "starting_structure": "a calculated one from the Open Quantum Materials Database"}, "ground_state": {"method": "r²SCAN", "program": "dft", "energy_above_hull_meV_per_atom": 45, "magnetic_order": "none"}, "notes_on_the_results": {"notes": ["Every transition is moved up by 1.02 eV, which makes the least direct gap 5.29 eV, as in HSE06. The band gap in HSE06 is 5.17 eV, and without phonons nothing is absorbed between the two.", "The transition across r²SCAN's least direct gap, at Γ, is weak: its Kane energy 2|p|²/m is 0.73 eV, as a mean over polarisations. The first transition at that point whose mean Kane energy is 1 eV or more lies 0.17 eV higher.", "Some polarisation reaches 1 per μm at 5.31 eV, and at 5.56 eV all of them do, a spread of 0.25 eV. The first polarisation lies at 30° from c and the last at 31° from a, 72° apart.", "Up to 12 eV, the mean ε₂, smoothed by 0.1 eV, has peaks of 2.0 at 6.9 eV and 6.6 at 10.3 eV.", "The onsets share the error of HSE06's gap. In our tests on crystals other than halides to which it gave 4 to 6 eV, HSE06 missed 14 measured band gaps by 0.4 eV on average, nearly always too narrow, and 28 edges of absorption by as much, either way."]}, "run_times": {"this_property": ["HSE06 single point with band energies (12 atoms, 36 k-points, bands at 3 k-points): 12 s on 16 vCPUs (Intel Xeon).", "r²SCAN single point with independent-particle optics (12 atoms, 135 k-points, 73 bands, k·p interpolation between the k-points): 42 s on 4 vCPUs (Intel Xeon).", "r²SCAN single point with independent-particle optics (12 atoms, 135 k-points, 1 k-point for the optics, 25 empty bands): 21 s on 4 vCPUs (Intel Xeon).", "Together these used 7.4 vCPU-minutes."]}}